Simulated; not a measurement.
{"formula": "InAl3P4", "space_group": "P-43m", "property": "a dopant's or impurity's charge states, levels and formation energy", "of": {"defect": "Re on In's site"}, "series": ["Guests on In's site in InAl3P4 (P-43m)", "Re on In's site in different crystals"], "results": {"r²SCAN": {"method": {"name": "r²SCAN supercell at one k-point, searched from several starting structures in PBEsol, corrected for its size, and set against HSE06's band edges, with the energies of the states that are stable or nearly so from a larger supercell of 96 atoms", "program": "VASP 6.6.1 for the supercells and the alignment of the band edges, and our DFT code for the host's permittivities, gap in HSE06 and competing phases, with our own scripts for the search, the relaxations and the size correction", "known_error": "As it's run here, against 33 measured levels of 4d and 5d metals on a site (21 in Si or Ge), this method was 0.18 eV off on average, or 14% of the gap (35% at worst), and mostly too high, where guessing mid-gap is 26% off. Any that it didn't find in the gap (5) count as at its edge. That passed our mark. The tests of the method as it's run here weren't blind: the calculation, and our rules for which values count, were refined after results on those cases had been seen, though nothing was fitted to them. Formation energies were checked only for 8 interstitial 3d metals in Si, and were 0.43 eV (16%) from measured ones on average, and mostly too low.", "formation_energies": "They are VASP's, all lowered by 0.02 eV, which is our DFT code's difference from it on single points at a charge of 0, each with its own elements. That is because VASP's PAW files here are lighter."}, "values": {"host_band_gap_in_HSE06_eV": 2.4, "stable_charges": [2, 1, 0, -1], "transition_levels": [{"charges": "+2/+1", "above_valence_band_eV": 0.43}, {"charges": "+1/0", "above_valence_band_eV": 0.96, "below_conduction_band_eV": 1.45}, {"charges": "0/-1", "above_valence_band_eV": 2.2, "below_conduction_band_eV": 0.2}], "formation_energy_with_fermi_level_at_valence_band_top_eV": {"+2": 1.34, "+1": 1.76, "0": 2.72, "-1": 4.92, "-2": 7.71}, "formation_energy_with_fermi_level_in_mid_gap_eV": 2.72, "growth_for_these_energies": {"favours_the_defect": "most", "chemical_potentials_from_elements_at_0_K_eV": {"Re": -0.13, "In": -0.1}, "in_equilibrium_with": ["the phases into which the crystal would decompose, in its place", "solid Re₂P from the Materials Project", "solid InP from the Materials Project", "solid Re₃P₄ from the Materials Project"]}, "unpaired_electrons": {"+2": 2, "+1": 1, "0": 0, "-1": 1}}, "bader_charges": {"method": "Bader's partition of r²SCAN's density in our DFT code, on VASP's structures and spins, in units of e. They are usually much smaller than formal charges.", "by_the_cell's_charge": {"+2": {"guest": 0.74, "atom_that_it_replaces": 0.95, "nearest_neighbours": [{"element": "P", "count": 4, "mean_charge": -1.5, "in_the_perfect_crystal": -1.89}]}, "+1": {"guest": 0.67, "atom_that_it_replaces": 0.95, "nearest_neighbours": [{"element": "P", "count": 4, "mean_charge": -1.62, "in_the_perfect_crystal": -1.89}]}, "0": {"guest": 0.56, "atom_that_it_replaces": 0.95, "nearest_neighbours": [{"element": "P", "count": 4, "mean_charge": -1.73, "in_the_perfect_crystal": -1.89}]}, "−1": {"guest": 0.45, "atom_that_it_replaces": 0.95, "nearest_neighbours": [{"element": "P", "count": 4, "mean_charge": -1.83, "in_the_perfect_crystal": -1.89}]}}}, "second_code": {"method": "Our DFT code repeated the stable states in r²SCAN as single points on VASP's structures and spins, with its own PAW files and its own energies of the elements. It then searched each for a lower electronic state, with the spin free and the atoms held. The structures, the band edges, any change in a larger supercell and any hydrogen-like estimate are taken from the first calculation, so those aren't checked.", "levels_above_valence_band": {"(+2/+1)": {"VASP_eV": 0.43, "dft_eV": 0.44, "difference_as_percent_of_the_gap": 0.5}, "(+1/0)": {"VASP_eV": 0.96, "dft_eV": 0.97, "difference_as_percent_of_the_gap": 0.7}, "(0/−1)": {"VASP_eV": 2.2, "dft_eV": 2.2, "difference_as_percent_of_the_gap": -0.1}}, "formation_energy_from_the_elements_in_mid_gap": {"VASP_eV": 2.71, "dft_eV": 2.69, "difference_as_percent": -0.8}, "search_by_charge": {"+2": "It found no state more than 0.05 eV lower.", "+1": "It found no state more than 0.05 eV lower.", "0": "It found no state more than 0.05 eV lower.", "−1": "It found no state more than 0.05 eV lower."}}, "g0w0": {"method": "Our DFT code ran G₀W₀ from r²SCAN, without spin–orbit coupling, on the host's own cell, with a k-mesh of 3×3×3, and on the defect's closed shells, with the supercell's 48 sites and one k-point. A closed shell's quasiparticle gives the level with the atoms held, and our own code corrects that for the cell's size, taking its charge as a point. VASP's energy of the relaxation that follows is added where an electron leaves, and subtracted where one arrives. A level that takes several electrons at once is the mean of its steps. These levels weren't converged in the cell's size or checked against measurements, and a d or f level can depend strongly on the functional from which G₀W₀ starts.", "host's_gap_eV": 2.68, "levels": {"(+1/0)": {"r²SCAN's_level_as_percent_of_HSE06's_gap": 40, "G₀W₀'s_level_above_its_valence_band_eV": 1.09, "as_percent_of_its_gap": 41, "steps": [{"from_charge": 0, "to_charge": 1, "G₀W₀'s_level_with_the_atoms_held_eV": 0.99, "r²SCAN's_relaxation_energy_eV": 0.1, "change_in_a_larger_supercell_eV": -0.01}]}, "(0/−1)": {"r²SCAN's_level_as_percent_of_HSE06's_gap": 92, "G₀W₀'s_level_above_its_valence_band_eV": 2.32, "as_percent_of_its_gap": 87, "steps": [{"from_charge": 0, "to_charge": -1, "G₀W₀'s_level_with_the_atoms_held_eV": 2.52, "r²SCAN's_relaxation_energy_eV": 0.16, "change_in_a_larger_supercell_eV": -0.04}]}}}}, "HSE06": {"method": {"name": "HSE06 supercell at one k-point, with the atoms relaxed from where r²SCAN left them after a search in PBEsol, and corrected for its size, with r²SCAN's changes of energy in a larger supercell of 96 atoms", "program": "Our DFT code, after the semilocal runs in VASP 6.6.1, with our own scripts for the search, the relaxations and the size correction", "known_error": "As it's run here, against 33 measured levels of 4d and 5d metals on a site (21 in Si or Ge), this method was 0.12 eV off on average, or 10% of the gap (32% at worst), and mostly too high, where guessing mid-gap is 26% off. Any that it didn't find in the gap (6) count as at its edge. That passed our mark. The tests of the method as it's run here weren't blind: the calculation, and our rules for which values count, were refined after results on those cases had been seen, though nothing was fitted to them."}, "values": {"host_band_gap_eV": 2.4, "stable_charges": [2, 1, 0, -1], "transition_levels": [{"charges": "+2/+1", "above_valence_band_eV": 0.28, "below_conduction_band_eV": 2.12}, {"charges": "+1/0", "above_valence_band_eV": 0.87, "below_conduction_band_eV": 1.53}, {"charges": "0/-1", "above_valence_band_eV": 2.15, "below_conduction_band_eV": 0.25}], "capture_of_a_carrier": {"charge_before": 1, "captures": "electron", "zero_phonon_line_eV": 1.53, "relaxation_energy_eV": 0.12, "mean_phonon_energy_meV": null, "huang_rhys_factor": null, "classical_barrier_to_nonradiative_capture_eV": null, "emission_peak_if_radiative_eV": 1.42, "emission_width_at_300_K_eV": 0.18}}}, "DD-RSH-CAM": {"method": {"name": "DD-RSH-CAM supercell at one k-point, with the atoms relaxed from where r²SCAN left them after a search in PBEsol, and corrected for its size, with r²SCAN's changes of energy in a larger supercell of 96 atoms", "program": "Our DFT code, after the semilocal runs in VASP 6.6.1, with our own scripts for the search, the relaxations and the size correction", "known_error": "As it's run here, against 31 measured levels of 4d and 5d metals on a site (21 in Si or Ge), this method was 0.17 eV off on average, or 13% of the gap (32% at worst), and mostly too high, where guessing mid-gap is 25% off. Any that it didn't find in the gap (6) count as at its edge. That passed our mark. It gave no value for 2 more. The tests of the method as it's run here weren't blind: the calculation, and our rules for which values count, were refined after results on those cases had been seen, though nothing was fitted to them."}, "values": {"host_band_gap_eV": 2.55, "stable_charges": [2, 1, 0, -1], "transition_levels": [{"charges": "+2/+1", "above_valence_band_eV": 0.38, "below_conduction_band_eV": 2.16}, {"charges": "+1/0", "above_valence_band_eV": 0.94, "below_conduction_band_eV": 1.61}, {"charges": "0/-1", "above_valence_band_eV": 2.24, "below_conduction_band_eV": 0.3}], "capture_of_a_carrier": {"charge_before": 1, "captures": "electron", "zero_phonon_line_eV": 1.61, "relaxation_energy_eV": 0.11, "mean_phonon_energy_meV": null, "huang_rhys_factor": null, "classical_barrier_to_nonradiative_capture_eV": null, "emission_peak_if_radiative_eV": 1.5, "emission_width_at_300_K_eV": 0.18}}}}, "formation_energy_from_the_elements_in_mid_gap": {"about": "The guest comes from its element at 0 K, and any atom that it replaces returns to its own, so no compound limits their chemical potentials. The Fermi level is in the middle of HSE06's gap, and each method has its own lowest charge there. The elements have r²SCAN's structures and magnetic orders in each method, but for weak moments and moves worth under 0.05 eV, and any change that r²SCAN found in a larger supercell is added in each. Unless it's noted otherwise, the r²SCAN and rev-vdW-DF2 values are VASP's, shifted by our DFT code's difference from it on single points in r²SCAN. The HSE06 value comes from the same code and supercells as its levels, with no dispersion forces. The rev-vdW-DF2 value comes from single points in VASP on r²SCAN's structures and spins, at each charge within 0.5 eV of the lowest in r²SCAN. HSE06's and rev-vdW-DF2's formation energies haven't been checked against measurements. HSE06's value rests on elemental Re, and a hybrid is poorly suited to a metal with partly filled d bands.", "r²SCAN": {"program": "VASP, shifted towards our DFT code", "charge": 0, "energy_eV": 2.69}, "HSE06": {"program": "our DFT code", "charge": 0, "energy_eV": 2.62, "by_charge_with_fermi_level_at_valence_band_top_eV": {"+2": 1.48, "+1": 1.75, "0": 2.62, "−1": 4.78}}, "rev-vdW-DF2": {"program": "VASP, shifted towards our DFT code", "charge": 0, "energy_eV": 2.59}, "agreement": {"on_the_sign": "they agree", "spread_eV": 0.1, "spread_as_percent_of_the_mean_size": 4}}, "explaining_quantities": {"about": "These are for the first supercell, and the charges that came out stable, except those whose energy is only an estimate. Each functional relaxes from the last one's structure, and stops once it's predicted to gain under 8 meV more (16 in r²SCAN, after its first step), so distances may be a few hundredths of an Å off its own minimum, or still the last one's. One k-point can split bonds that should be equal, by as much as 6% for a soft centre in a narrow gap, and so a splitting of that size doesn't show a real distortion. A guest's move off its site may be false too. Orbitals are Kohn–Sham ones at the supercell's one k-point, which misses the band edges, and count from that functional's own valence-band top with no correction for the cell's charge, so they aren't transition levels. The nearest atoms needn't all be bonded.", "host_band_edges_on_r²SCAN's_structure_with_the_mean_potentials_aligned": {"r²SCAN": {"valence_band_top_eV": 0.0, "conduction_band_bottom_eV": 2.06}, "HSE06": {"valence_band_top_eV": -0.28, "conduction_band_bottom_eV": 2.12}}, "host_static_permittivity_in_r²SCAN_principal_values": [10.2, 10.2, 10.2], "r²SCAN": {"moments_and_shares": "within VASP's atomic spheres", "nearest_atoms_of_the_replaced_atom_Å": {"P": [2.52, 2.52, 2.52, 2.52]}, "by_charge": {"+2": {"nearest_atoms_Å": {"P": [2.34, 2.34, 2.34, 2.34]}, "guest_off_its_site_Å": 0.01, "largest_move_of_a_host_atom_Å": 0.19, "the_cell's_moment_μB": 2, "moment_on_the_guest_μB": 1.4, "highest_filled_orbital": {"eV": -0.39, "percent_on_the_guest": 32}, "lowest_empty_orbital": {"eV": 0.62, "percent_on_the_guest": 75}}, "+1": {"nearest_atoms_Å": {"P": [2.33, 2.34, 2.34, 2.34]}, "guest_off_its_site_Å": 0.01, "largest_move_of_a_host_atom_Å": 0.19, "the_cell's_moment_μB": 1, "moment_on_the_guest_μB": 0.73, "highest_filled_orbital": {"eV": 0.53, "percent_on_the_guest": 75}, "lowest_empty_orbital": {"eV": 0.89, "percent_on_the_guest": 77}}, "0": {"nearest_atoms_Å": {"P": [2.33, 2.33, 2.34, 2.34]}, "guest_off_its_site_Å": 0.01, "largest_move_of_a_host_atom_Å": 0.19, "the_cell's_moment_μB": 0, "highest_filled_orbital": {"eV": 0.83, "percent_on_the_guest": 78}, "lowest_empty_orbital": {"eV": 1.9, "percent_on_the_guest": 62}}, "-1": {"nearest_atoms_Å": {"P": [2.34, 2.34, 2.34, 2.35]}, "guest_off_its_site_Å": 0.07, "largest_move_of_a_host_atom_Å": 0.23, "the_cell's_moment_μB": 1, "moment_on_the_guest_μB": 0.42, "highest_filled_orbital": {"eV": 1.74, "percent_on_the_guest": 64}, "lowest_empty_orbital": {"eV": 2.19, "percent_on_the_guest": 58}}}}, "HSE06": {"moments_and_shares": "Hirshfeld's and Voronoi's, in our DFT code", "nearest_atoms_of_the_replaced_atom_Å": {"P": [2.52, 2.52, 2.52, 2.52]}, "by_charge": {"+2": {"nearest_atoms_Å": {"P": [2.31, 2.31, 2.31, 2.31]}, "guest_off_its_site_Å": 0.03, "largest_move_of_a_host_atom_Å": 0.23, "the_cell's_moment_μB": 2, "moment_on_the_guest_μB": 1.3, "highest_filled_orbital": {"eV": -0.45, "percent_on_the_guest": 12}, "lowest_empty_orbital": {"eV": 1.08, "percent_on_the_guest": 48}}, "+1": {"nearest_atoms_Å": {"P": [2.31, 2.31, 2.32, 2.32]}, "guest_off_its_site_Å": 0.02, "largest_move_of_a_host_atom_Å": 0.21, "the_cell's_moment_μB": 1, "moment_on_the_guest_μB": 0.7, "highest_filled_orbital": {"eV": 0.31, "percent_on_the_guest": 45}, "lowest_empty_orbital": {"eV": 1.42, "percent_on_the_guest": 51}}, "0": {"nearest_atoms_Å": {"P": [2.31, 2.31, 2.32, 2.32]}, "guest_off_its_site_Å": 0.01, "largest_move_of_a_host_atom_Å": 0.2, "the_cell's_moment_μB": 0, "highest_filled_orbital": {"eV": 0.64, "percent_on_the_guest": 48}, "lowest_empty_orbital": {"eV": 2.32, "percent_on_the_guest": 29}}, "-1": {"nearest_atoms_Å": {"P": [2.32, 2.32, 2.33, 2.33]}, "guest_off_its_site_Å": 0.07, "largest_move_of_a_host_atom_Å": 0.24, "the_cell's_moment_μB": 1, "moment_on_the_guest_μB": 0.46, "highest_filled_orbital": {"eV": 1.74, "percent_on_the_guest": 33}, "lowest_empty_orbital": {"eV": 2.61, "percent_on_the_guest": 24}}}}, "DD-RSH-CAM": {"moments_and_shares": "Hirshfeld's and Voronoi's, in our DFT code", "nearest_atoms_of_the_replaced_atom_Å": {"P": [2.52, 2.52, 2.52, 2.52]}, "by_charge": {"+2": {"nearest_atoms_Å": {"P": [2.3, 2.3, 2.31, 2.31]}, "guest_off_its_site_Å": 0.02, "largest_move_of_a_host_atom_Å": 0.23, "the_cell's_moment_μB": 2, "moment_on_the_guest_μB": 1.4, "highest_filled_orbital": {"eV": -0.49, "percent_on_the_guest": 5}, "lowest_empty_orbital": {"eV": 1.37, "percent_on_the_guest": 48}}, "+1": {"nearest_atoms_Å": {"P": [2.31, 2.31, 2.32, 2.32]}, "guest_off_its_site_Å": 0.01, "largest_move_of_a_host_atom_Å": 0.22, "the_cell's_moment_μB": 1, "moment_on_the_guest_μB": 0.74, "highest_filled_orbital": {"eV": 0.23, "percent_on_the_guest": 43}, "lowest_empty_orbital": {"eV": 1.67, "percent_on_the_guest": 50}}, "0": {"nearest_atoms_Å": {"P": [2.31, 2.31, 2.32, 2.31]}, "guest_off_its_site_Å": 0.0, "largest_move_of_a_host_atom_Å": 0.21, "the_cell's_moment_μB": 0, "highest_filled_orbital": {"eV": 0.5, "percent_on_the_guest": 46}, "lowest_empty_orbital": {"eV": 2.52, "percent_on_the_guest": 27}}, "-1": {"nearest_atoms_Å": {"P": [2.32, 2.32, 2.32, 2.32]}, "guest_off_its_site_Å": 0.07, "largest_move_of_a_host_atom_Å": 0.25, "the_cell's_moment_μB": 1, "moment_on_the_guest_μB": 0.47, "highest_filled_orbital": {"eV": 1.7, "percent_on_the_guest": 32}, "lowest_empty_orbital": {"eV": 2.8, "percent_on_the_guest": 22}}}}}, "structure": {"host": {"relaxed_in": "r²SCAN", "relaxed_by": "our DFT code", "cell": {"a": 5.579}, "sites": [["In", "1a", 0, 0, 0], ["Al", "3c", 0, 0.5, 0.5], ["P", "4e", 0.261, 0.261, 0.261]], "starting_structure": "an ordered model of a disordered alloy, made by putting other elements into a structure from the Materials Project or the Crystallography Open Database and relaxing it with the learned potential PET-OMat"}, "defect_in_r²SCAN": {"supercell_vectors_Å": [[-5.579, -5.579, 5.579], [-5.579, 5.579, 5.579], [-5.579, 0.0, -11.159]], "the_16_nearest_atoms_from_the_guest_by_charge_Å": {"+2": [["P", 1.35, 1.35, 1.35], ["P", -1.35, 1.35, -1.35], ["P", 1.35, -1.35, -1.35], ["P", -1.36, -1.35, 1.35], ["Al", 0.07, -2.79, 2.79], ["Al", -0.07, -2.79, -2.79], ["Al", -2.79, -2.79, -0.08], ["Al", 2.79, -2.79, 0.07], ["Al", -0.05, 2.79, 2.8], ["Al", -2.81, 2.79, 0.06], ["Al", 0.06, 2.79, -2.81], ["Al", 2.81, -0.06, 2.79], ["Al", -2.8, 0.07, 2.81], ["Al", 2.81, 2.79, -0.06], ["Al", -2.81, -0.06, -2.8], ["Al", 2.8, 0.07, -2.81]], "+1": [["P", 1.35, 1.36, 1.33], ["P", -1.35, 1.36, -1.33], ["P", 1.35, -1.36, -1.34], ["P", -1.36, -1.36, 1.34], ["Al", 0.04, -2.78, 2.78], ["Al", -0.04, -2.77, -2.78], ["Al", -0.03, 2.77, 2.79], ["Al", 2.78, -0.04, 2.78], ["Al", -2.78, -0.04, -2.78], ["Al", 0.03, 2.77, -2.79], ["Al", -2.78, 0.04, 2.79], ["Al", -2.78, -2.79, -0.04], ["Al", 2.79, -2.78, 0.04], ["Al", 2.78, 0.04, -2.8], ["Al", -2.79, 2.78, 0.04], ["Al", 2.8, 2.78, -0.04]], "0": [["P", 1.35, 1.34, 1.35], ["P", -1.35, 1.34, -1.34], ["P", 1.35, -1.35, -1.35], ["P", -1.36, -1.35, 1.35], ["Al", 0.01, -2.77, 2.76], ["Al", -0.02, -2.77, -2.77], ["Al", -0.02, 2.77, 2.77], ["Al", 0.02, 2.76, -2.77], ["Al", -2.77, 2.77, 0.03], ["Al", 2.77, -0.02, 2.77], ["Al", 2.77, 2.77, -0.02], ["Al", 2.77, -2.77, 0.02], ["Al", -2.77, -0.02, -2.77], ["Al", -2.77, -2.77, -0.02], ["Al", 2.77, 0.02, -2.78], ["Al", -2.77, 0.02, 2.78]], "-1": [["P", 1.34, 1.39, 1.32], ["P", -1.35, 1.39, -1.31], ["P", 1.42, -1.25, -1.39], ["P", -1.42, -1.25, 1.39], ["Al", 0.0, -2.67, -2.75], ["Al", -0.01, -2.67, 2.75], ["Al", 2.78, -2.68, -0.01], ["Al", -2.78, -2.68, 0.02], ["Al", 2.76, 0.08, 2.74], ["Al", -2.77, 0.08, -2.74], ["Al", -0.01, 2.81, -2.73], ["Al", 0.0, 2.81, 2.74], ["Al", 2.76, 2.82, 0.0], ["Al", -2.76, 2.82, 0.01], ["Al", 2.79, 0.08, -2.79], ["Al", -2.8, 0.08, 2.8]]}}}, "notes": {"on all the methods": ["Charges from +4 to −4 were calculated, in a supercell of 48 atoms whose images lie 9.7 Å apart. There, at one mean-value k-point, away from Γ, VASP relaxed 54 defect structures with PBEsol, and then, with r²SCAN, the best at each charge that the defect held. A relaxation stops, often at its first step in the second functional, once it is predicted to gain under 4 meV more in the first or 8 meV in the second (16 after its first step), and that gain is counted. One that runs out of steps may have up to 50 meV left. The size correction (after Kumagai and Oba) uses a static permittivity of 10.2. Of the structures in PBEsol, 20 began from random distortions, at charges of +2, +1, 0, −1 and −2. Where PBEsol left other forms near the best there, the lowest few were relaxed in r²SCAN too. That stage found no clearly lower state that is counted.", "Only the nearest neighbours are listed, so longer bonds may be left out.", "Every value leaves out spin–orbit coupling, which in r²SCAN narrows the host's gap by 0.04 eV (2%). It is strong in the 5d shell of Re, so any level or spin that involves that shell is less sure.", "The host was relaxed with its symmetry kept. On a coarser k-mesh that both codes took, VASP's gap with the supercell's PAW files differs from our DFT code's in HSE06 by +0.001 eV (+0.1%), and in DD-RSH-CAM by +0.004 eV (+0.1%).", "DD-RSH-CAM's share of exact exchange comes from the electronic permittivity in r²SCAN, and wasn't made self-consistent. Fitted to the screening in the random-phase approximation on r²SCAN's bands, its inverse range is 1.23 Å⁻¹.", "The search can still miss a lower structure. In 91 settled defects of a random sample, twelve further random starting structures at each charge that they held lowered the least energy at some Fermi level by over 0.1 eV in 11, in r²SCAN's first supercell. The median of those falls was 0.4 eV (17% of the gap), and the largest 1.9 eV. Counting unstable charges too, 27 of 424 states fell by over 0.1 eV. This record's values include no such further random structures.", "To scale any error here, 0.1 eV is 4.2% of this crystal's gap in HSE06. The tests and other runs of ours that the methods' notes cite mostly used earlier builds of the programs."], "on r²SCAN": ["Aligned by the mean electrostatic potential, HSE06's valence-band top lies 0.28 eV below r²SCAN's, and its conduction-band bottom 0.06 eV above r²SCAN's, whose gap is 2.06 eV with the supercell's settings. Unless it is said below, a deep level stays put while those edges move, so its depth changes by that edge's shift.", "With r²SCAN, VASP also relaxed the states that are stable or nearly so in a larger supercell, of 96 atoms whose images lie 13.7 Å apart, and corrected them likewise. That changed their energies by −0.07 eV at +2, −0.06 eV at +1, −0.07 eV at 0 and −0.11 eV at −1. The results include those changes, while the structures and the relaxation that follows a capture are the first cell's. Any other charge takes the change of the nearest one that was repeated. Counting from the valence-band top, the first cell alone gave (+2/+1) at 0.42 eV; (+1/0) at 0.97 eV; (0/−1) at 2.24 eV.", "At a charge of +2, with two unpaired electrons and 85% of the atoms' spin on one Re, it has 4 P at 2.34 Å, where In had 4 P at 2.52 Å. At a charge of +1, with one unpaired electron and 86% of the atoms' spin on one Re, it has 4 P at 2.34 Å, where In had 4 P at 2.52 Å. At a charge of 0, it has 4 P at 2.34 Å, where In had 4 P at 2.52 Å. At a charge of −1, with one unpaired electron and 74% of the atoms' spin on one Re, it has 4 P at 2.34 Å, where In had 4 P at 2.52 Å.", "These energies put the crystal 12 meV per atom above its competing phases of other formulas, which is within the functional's error, so it is taken as level with them, which narrows the chemical potentials' range or fixes them.", "Of that relaxation, 0.05 eV is the correction for the cell's size, mostly for the ions' polarisation beyond it. The motion and its forces are only those within the cell. By the forces that set off that motion, the phonons' mean energy is 41 meV, and so the Huang–Rhys factor is 3.4. That makes the band 0.18 eV wide at half its height in the cold, and 0.22 eV at 300 K. The two states' parabolas cross 3.1 eV up, which is the classical barrier to capture without light. Any error in HSE06's gap passes into these energies. Stiff modes rule the phonons' mean energy, so the Huang–Rhys factor is a lower bound. This isn't the light of a transition within Re's own d or f shells, which wasn't calculated. In our tests of an earlier version of this method in GaN, emission peaks were 0.15 to 0.9 eV too low, or 4 to 26% of its gap.", "Where Re has a partly filled d or f shell, its levels are less sure, since r²SCAN misplaces such a shell.", "With the Fermi level at the valence-band top, the formation energy is 2.79 eV at a charge of +4, 10.97 eV at −3 and 14.63 eV at −4. By these runs those charges are never stable, and in a larger cell the defect may not keep them.", "HSE06 often makes so wide a gap too narrow, by a few tenths of an eV or, in the widest, by over 2 eV, so levels may lie further from one edge or both than is given, and one just inside the true gap may be missed. The edges' error also passes into the formation energies of charged states, and of those with a shallow or localised carrier.", "The chemical potentials rest on energies at 0 K in r²SCAN, by our DFT code, of the elements, the host and any competing phases, each relaxed within its symmetry and searched for lower magnetic states in small cells. Those phases were picked from lists of known and predicted crystals by earlier calculations and learned potentials' estimates, so one may have been missed. Unmeasured cells that seem to be only the host with a little of the guest weren't counted."], "on HSE06": ["Our DFT code then relaxed the perfect cell and ten of the defect's structures in HSE06, on the same lattice. The perfect cell's atoms moved by up to 0.01 Å, which gained 0.00 eV, and the defect's structures were given the same moves beforehand. The valence-band top and the gap of 2.40 eV are HSE06's by our DFT code for the crystal's own cell, whose atoms were relaxed likewise, but on a k-mesh and with its symmetry kept. That hardly changed the gap.", "At each structure's end our DFT code searched for a lower electronic state, with the net spin free. The atoms were held in that search, so it can miss a state that is lower only once they have moved. For the states that count it found none more than 0.03 eV lower.", "With r²SCAN, VASP also relaxed the states that are stable or nearly so in a larger supercell, of 96 atoms whose images lie 13.7 Å apart, and corrected them likewise. That changed their energies by −0.07 eV at +2, −0.06 eV at +1, −0.07 eV at 0 and −0.11 eV at −1. HSE06 wasn't run in that cell, and its energies at those charges are given the same changes. Any other charge takes the change of the nearest one that was repeated.", "As the Fermi level rises through the gap, the defect's charge goes from +2 to +1, then 0, then −1. (+2/+1) lies 0.28 eV above the valence-band top and 2.12 eV below the conduction-band bottom. (+1/0) lies 0.87 eV above the valence-band top and 1.53 eV below the conduction-band bottom. (0/−1) lies 2.15 eV above the valence-band top and 0.25 eV below the conduction-band bottom.", "Counting from the valence-band top, the study from r²SCAN's energies, in the same gap, has (+2/+1) at 0.43 eV; (+1/0) at 0.96 eV; (0/−1) at 2.20 eV.", "At a charge of +2, with two unpaired electrons and 65% of the atoms' spin on one Re, it has 4 P at 2.31 Å, where In had 4 P at 2.52 Å. At a charge of +1, with one unpaired electron and 70% of the atoms' spin on one Re, it has 4 P at 2.32 Å, where In had 4 P at 2.52 Å. At a charge of 0, it has 4 P at 2.32 Å, where In had 4 P at 2.52 Å. At a charge of −1, with one unpaired electron and 46% of the atoms' spin on one Re, it has 4 P at 2.32 Å, where In had 4 P at 2.52 Å.", "The defect's own relaxation in HSE06 gained 0.02 eV at +4, 0.02 eV at +3, 0.01 eV at +2, 0.01 eV at +1, 0.01 eV at 0, 0.01 eV at −1, 0.01 eV at −2, 0.02 eV at −3 and 0.01 eV at −4.", "At a charge of +1 the defect can capture an electron from the conduction-band bottom, which frees 1.53 eV. The atoms then move, by 0.8 amu^½ Å in mass-weighted distance, and give 0.12 eV to phonons, so the emission peaks at 1.42 eV. Of that relaxation, 0.06 eV is the correction for the cell's size, mostly for the ions' polarisation beyond it. The motion and its forces are only those within the cell. They relax too little within the cell for the phonons' energy to be told from noise, but by a classical estimate the band is 0.18 eV wide at half its height at 300 K. As it came, that energy is 43 meV, for a Huang–Rhys factor of 2.7, which is only for information. The two states' parabolas cross 4.4 eV up, which is the classical barrier to capture without light. Any error in HSE06's gap passes into these energies. This isn't the light of a transition within Re's own d or f shells, which wasn't calculated. With so little relaxation the barrier can't be told from noise either. This hybrid's light, as it's calculated here, wasn't checked against measurement.", "Where Re has a partly filled d or f shell, its levels are less sure, since its starting structures and spins come from semilocal functionals, and a hybrid too can misplace such a shell. That near the valence-band top, and at so high a charge, (+2/+1) may not lie in the gap at all, given the error of the correction for the cell's size.", "HSE06 often makes so wide a gap too narrow, by a few tenths of an eV or, in the widest, by over 2 eV, so levels may lie further from one edge or both than is given, and one just inside the true gap may be missed."], "on DD-RSH-CAM": ["Our DFT code then relaxed the perfect cell and ten of the defect's structures in DD-RSH-CAM, on the same lattice. The perfect cell's atoms hardly moved. The valence-band top and the gap of 2.55 eV are DD-RSH-CAM's by our DFT code for the crystal's own cell, whose atoms were relaxed likewise, but on a k-mesh and with its symmetry kept. That hardly changed the gap. DD-RSH-CAM's share of exact exchange falls from 100% at short range to 13% at long range, which is the inverse of the crystal's electronic permittivity, and is half way between at 0.4 Å.", "At each structure's end our DFT code searched for a lower electronic state, with the net spin free. The atoms were held in that search, so it can miss a state that is lower only once they have moved. For the states that count it found none more than 0.03 eV lower.", "With r²SCAN, VASP also relaxed the states that are stable or nearly so in a larger supercell, of 96 atoms whose images lie 13.7 Å apart, and corrected them likewise. That changed their energies by −0.07 eV at +2, −0.06 eV at +1, −0.07 eV at 0 and −0.11 eV at −1. DD-RSH-CAM wasn't run in that cell, and its energies at those charges are given the same changes. Any other charge takes the change of the nearest one that was repeated.", "As the Fermi level rises through the gap, the defect's charge goes from +2 to +1, then 0, then −1. (+2/+1) lies 0.38 eV above the valence-band top and 2.16 eV below the conduction-band bottom. (+1/0) lies 0.94 eV above the valence-band top and 1.61 eV below the conduction-band bottom. (0/−1) lies 2.24 eV above the valence-band top and 0.30 eV below the conduction-band bottom.", "Counting from the valence-band top, the study from r²SCAN's energies, in HSE06's gap of 2.4 eV, has (+2/+1) at 0.43 eV; (+1/0) at 0.96 eV; (0/−1) at 2.20 eV.", "At a charge of +2, with two unpaired electrons and 70% of the atoms' spin on one Re, it has 4 P at 2.31 Å, where In had 4 P at 2.52 Å. At a charge of +1, with one unpaired electron and 73% of the atoms' spin on one Re, it has 4 P at 2.31 Å, where In had 4 P at 2.52 Å. At a charge of 0, it has 4 P at 2.31 Å, where In had 4 P at 2.52 Å. At a charge of −1, with one unpaired electron and 48% of the atoms' spin on one Re, it has 4 P at 2.32 Å, where In had 4 P at 2.52 Å.", "The defect's own relaxation in DD-RSH-CAM gained 0.04 eV at +4, 0.02 eV at +3, 0.02 eV at +2, 0.01 eV at +1, 0.01 eV at 0, 0.01 eV at −1, 0.01 eV at −2, 0.02 eV at −3 and 0.01 eV at −4.", "At a charge of +1 the defect can capture an electron from the conduction-band bottom, which frees 1.61 eV. The atoms then move, by 0.8 amu^½ Å in mass-weighted distance, and give 0.11 eV to phonons, so the emission peaks at 1.50 eV. Of that relaxation, 0.05 eV is the correction for the cell's size, mostly for the ions' polarisation beyond it. The motion and its forces are only those within the cell. They relax too little within the cell for the phonons' energy to be told from noise, but by a classical estimate the band is 0.18 eV wide at half its height at 300 K. As it came, that energy is 43 meV, for a Huang–Rhys factor of 2.6, which is only for information. The two states' parabolas cross 5.0 eV up, which is the classical barrier to capture without light. Any error in DD-RSH-CAM's gap passes into these energies. This isn't the light of a transition within Re's own d or f shells, which wasn't calculated. With so little relaxation the barrier can't be told from noise either. This hybrid's light, as it's calculated here, wasn't checked against measurement.", "Where Re has a partly filled d or f shell, its levels are less sure, since its starting structures and spins come from semilocal functionals, and a hybrid too can misplace such a shell."]}, "run_times": ["HSE06 single point, with a search for lower states, in our DFT code, 2 runs (48 atoms): 66 to 88 s each on 8 vCPUs (AMD EPYC, Intel Xeon).", "HSE06 relaxation, with a search for lower states, in our DFT code, 11 runs (48 atoms): 46 to 865 s each on 8 vCPUs (AMD EPYC, Intel Xeon).", "HSE06 band edges of the host in our DFT code (8 atoms): 6 s on 16 vCPUs (AMD EPYC).", "HSE06 relaxation of the host's own cell in our DFT code (8 atoms): 13 s on 8 vCPUs (AMD EPYC).", "HSE06 band edges of the host in our DFT code (8 atoms): 20 s on 8 vCPUs (Intel Xeon).", "DD-RSH-CAM single point, with a search for lower states, in our DFT code, 2 runs (48 atoms): 91 to 116 s each on 8 vCPUs (AMD EPYC, Intel Xeon).", "DD-RSH-CAM relaxation, with a search for lower states, in our DFT code, 11 runs (48 atoms): 46 to 5,477 s each on 8 vCPUs (AMD EPYC, Intel Xeon).", "DD-RSH-CAM band edges of the host in our DFT code (8 atoms): 7 s on 16 vCPUs (AMD EPYC).", "DD-RSH-CAM relaxation of the host's own cell in our DFT code (8 atoms): 36 s on 8 vCPUs (Intel Xeon).", "DD-RSH-CAM band edges of the host in our DFT code (8 atoms): 10 s on 8 vCPUs (AMD EPYC).", "HSE06 single point of a reference in our DFT code, 2 runs (1 to 2 atoms): 15 to 20 s each on 8 vCPUs (AMD EPYC).", "r²SCAN single point, with a search for lower states, in our DFT code, 5 runs (48 atoms): 23 to 115 s each on 8 vCPUs (AMD EPYC, Intel Xeon).", "r²SCAN single point of a reference in our DFT code, 2 runs (1 to 2 atoms): 10 to 13 s each on 8 vCPUs (Intel Xeon).", "G₀W₀ of the host in our DFT code (8 atoms): 8 s on 16 vCPUs (Intel Xeon).", "G₀W₀ of a doped supercell in our DFT code (48 atoms): 40 s on 16 vCPUs (Intel Xeon)."]}